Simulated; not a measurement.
{"formula": "NbPd4Ge", "space_group": "C2/c", "property": "relaxed structure and formation energy", "method": {"name": "r²SCAN", "program": "dft", "known_error": "On alloys and other crystals with few anions or none in our tests, it missed measured formation enthalpies by 0.05 eV per atom and volumes by 1.5% on average. Its competing phases and elements may have used any of our builds. Put on one zero, their energies agreed within 0.13 meV per atom in nine of ten, but about one magnetic run in fifty ended in another state."}, "notes": ["A learned potential took the relaxation's first steps, and DFT finished it. No distortion of lower symmetry was looked for, except any that an order of spins or orbitals brings, so the crystal may be unstable against one.", "The hull is built from a list of measured and predicted phases of these elements, in the same method. Most of those were relaxed by a learned potential and then loosely by DFT, which in a few left the potential's cell as it was.", "In our tests the cohesive energies of 22 transition metals missed by 0.4 eV per atom on average, and a compound carries its elements' errors in proportion.", "The states at the Fermi level are averaged over about 0.1 eV.", "A label such as Pd1 counts that element's sites, in the structure's order.", "The formation energy is relative to bcc Nb, fcc Pd (ferromagnetic in r²SCAN, unlike the real metal; the moments lower that metal by about 10 meV per Pd atom) and diamond Ge.", "Our list of phases has no other structure of this formula, so none was compared."], "values": {"formation_energy_eV_per_atom": -0.391, "energy_above_hull_meV_per_atom": 93, "cohesive_energy_eV_per_atom": 4.84, "band_gap_eV": 0.0, "states_at_fermi_level_per_eV_per_atom": 0.55, "unenhanced_sommerfeld_coefficient_mJ_per_K2_per_mol_of_atoms": 1.3, "density_g_per_cm3": 10.76, "volume_Å3_per_atom": 15.2, "magnetic_order": "none", "dimensions_of_bonding": 3, "is_polar": false, "nearest_neighbours_Å": {"Pd–Ge": 2.54, "Nb–Pd": 2.72}, "neighbours": {"Nb": "12 Pd at 2.72 to 3.19 Å and 2 Ge at 2.77 Å", "Pd1": "2 Ge at 2.54 and 3.13 Å, 3 Nb (1 at 2.73, 1 at 2.78 and 1 at 2.98 Å) and 7 Pd at 2.73 to 2.92 Å", "Pd2": "2 Ge at 2.56 Å, 3 Nb (1 at 2.72, 1 at 3.16 and 1 at 3.19 Å) and 7 Pd at 2.74 to 2.92 Å", "Ge": "8 Pd (2 at 2.54, 4 at 2.56 and 2 at 3.13 Å) and 2 Nb at 2.77 Å"}, "lowest_mixture_of_other_formulas": [{"formula": "NbPd3", "space_group": "Pmmn", "share_of_atoms": 0.508, "formation_energy_eV_per_atom": -0.442, "structure_is_from": "the Materials Project"}, {"formula": "Pd2Ge", "space_group": "P-62m", "share_of_atoms": 0.429, "formation_energy_eV_per_atom": -0.522, "structure_is_from": "the Materials Project"}, {"formula": "Nb5Ge3", "space_group": "I4/mcm", "share_of_atoms": 0.064, "formation_energy_eV_per_atom": -0.555, "structure_is_from": "Alexandria"}], "energy_above_that_mixture_meV_per_atom": 93}, "structure": {"cell": {"a": 5.536, "b": 8.556, "c": 7.707, "beta": 92.12}, "sites": [["Nb", "4e", 0, 0.1315, 0.25], ["Pd", "8f", 0.1426, 0.14, 0.5997], ["Pd", "8f", 0.1487, 0.3843, 0.0688], ["Ge", "4e", 0, 0.6137, 0.25]], "relaxed_in": "r²SCAN", "before_relaxation": {"source": "a calculated one from the Alexandria database", "space_group": "C2/c", "cell": {"a": 5.575, "b": 8.658, "c": 7.761, "beta": 91.88}, "sites": [["Nb", "4e", 0, 0.1309, 0.25], ["Pd", "8f", 0.1451, 0.1415, 0.6012], ["Pd", "8f", 0.1518, 0.3846, 0.0663], ["Ge", "4e", 0, 0.6117, 0.25]]}}, "notes_on_the_results": {"notes": ["No lower state came from starting with parallel or opposed spins."]}, "run_times": {"relaxation_and_ground_state": ["The learned potential PET-MAD, first guess at the structure, which DFT may not use (12 atoms): 16 s on 4 vCPUs (AMD EPYC).", "r²SCAN single point, 3 runs (12 atoms): from 18 s (192 k-points, light settings) to 24 s (48 k-points, spin-polarised) on 4 vCPUs (Intel Xeon), summing to 63 s.", "r²SCAN single point, 9 runs: from 5 s (12 atoms, 180 k-points, spin-polarised, light settings) to 55 s (24 atoms, 96 k-points, spin-polarised, light settings) on 16 vCPUs, summing to 4.1 min.", "r²SCAN relaxation (12 atoms, 240 k-points, 6 steps): 22 s on 16 vCPUs (Intel Xeon).", "r²SCAN single point with band energies (12 atoms, 252 k-points, bands at 358 k-points): 12 s on 16 vCPUs (AMD EPYC).", "Together these used 80 vCPU-minutes."]}}